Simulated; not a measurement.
{"formula": "SrSnSb", "space_group": "P4/nmm", "property": "Mössbauer parameters", "of": {"nucleus": "121Sb"}, "method": {"name": "r²SCAN+rVV10", "program": "dft", "known_error": "In our tests its isomer shifts missed 16 measured ones by 0.5 mm/s on average, and its quadrupole couplings missed 83 measured ones of various elements, three of them Sb's, by 10% in the median."}, "notes": ["The parameters are for atoms at rest. Velocities are for the γ ray of 37.13 keV. The coupling is eQVzz, for the ground level's tabulated quadrupole moment Q of −543 mb (Stone, IAEA, INDC(NDS)-0833, 2021).", "The isomer shift is against InSb, from the density at the nucleus by a straight line that is fitted to the measured shifts of 16 sites. In our tests that line put InSb itself at +0.47 mm/s, and not at zero. How well it ranks similar crystals hasn't been tested.", "Spin–orbit coupling is left out, which can move the gradients at and beside Sn and Sb. In our tests it moved some heavy elements' by next to nothing, and Bi's in Bi₂Se₃ by over half."], "structure": {"origin_choice": 2, "cell": {"a": 4.636, "c": 9.524}, "sites": [["Sr", "2c", 0.25, 0.25, 0.1824], ["Sn", "2c", 0.25, 0.25, 0.5411], ["Sb", "2c", 0.25, 0.25, 0.83]], "relaxed_in": "r²SCAN+rVV10", "starting_structure": "a calculated one from the Alexandria database"}, "values": {"sites": {"Sb": {"isomer_shift_mm_per_s": 0.53, "quadrupole_coupling_mm_per_s": -11.41, "Vzz_1e21_V_per_m2": 26.0, "asymmetry": 0, "Vzz_axis": "along c (towards a neighbouring Sn)"}}}, "ground_state": {"method": "r²SCAN+rVV10", "program": "dft", "energy_above_hull_meV_per_atom": 68, "magnetic_order": "none"}, "notes_on_the_results": {"notes": ["By Löwdin's projections, Sb's valence shell holds 1.49 s and 3.80 p electrons, of which the p orbital along the axis of Vzz holds 1.05 electrons, and the two across it 1.38 each on average. These counts move charge from anions to cations, so they compare only between sites with like neighbours, and to about 0.03 electron. In our tests such counts followed large changes of a gradient, but not always those of about 10%. In a few test crystals an s electron was worth about −19 mm/s of shift, and a p electron +1."]}, "run_times": {"this_property": ["r²SCAN+rVV10 single point with electric field gradients (6 atoms, 1,960 k-points): 8 s on 16 vCPUs (AMD EPYC).", "r²SCAN+rVV10 single point with electric field gradients (6 atoms, 968 k-points): 18 s on 4 vCPUs (AMD EPYC).", "r²SCAN+rVV10 single point (6 atoms, 432 k-points): 17 s on 4 vCPUs (AMD EPYC).", "Together these used 4.5 vCPU-minutes."]}}